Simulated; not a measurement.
{"series": "Elemental metals: Hall coefficients", "what_changes": "the element or its structure", "about": "These values are gathered from the members' own records, and the series may have further members that aren't given here. A pair of members is compared in the methods that have both. The methods disagree on it if two put it in opposite orders, each by more than any stated margin, and it's otherwise too close to tell if one is within that margin. Signs are counted likewise. A percentage is null where the mean size is within the margin. Agreement between methods doesn't show that they're right.", "quantities": [{"quantity": "the mean weak-field Hall coefficient at 295 K, for equal mean free paths, in 1e-10 m³/C", "methods_and_checks": [{"for": ["Li (Fm-3m)", "Li (Im-3m)", "Li (R-3m)", "Na (Im-3m)", "Na (P6_3/mmc)", "Mg (I4/mmm)", "Mg (Im-3m)", "Mg (P6_3/mmc)", "Al (Fm-3m)", "P (R-3m)", "K (Cmcm)", "K (Fm-3m)", "K (Im-3m)", "Ca (Fm-3m)", "Ca (Im-3m)", "Ca (P6_3/mmc)", "Ti (P6/mmm)", "Ti (P6_3/mmc)", "V (Im-3m)", "Cu (Fm-3m)", "Zn (P6_3/mmc)", "Ga (Cmce)", "Ga (Cmcm)", "Ga (R-3m)", "Rb (Im-3m)", "Sr (Im-3m)", "Sr (P6_3/mmc)", "Zr (P6_3/mmc)", "Nb (Im-3m)", "Mo (Im-3m)", "Ru (P6_3/mmc)", "Rh (Fm-3m)", "Pd (Fm-3m)", "Ag (Fm-3m)", "Ag (P6_3/mmc)", "Cd (P6_3/mmc)", "In (I4/mmm)", "Sb (Pm-3m)", "I (Immm)", "Cs (Fm-3m)", "Cs (Im-3m)", "Cs (P6_3/mmc)", "Ba (Cmcm)", "Ba (Fm-3m)", "Ba (Im-3m)", "La (Fm-3m)", "La (P6_3/mmc)", "Hf (P6_3/mmc)", "Ta (Im-3m)", "W (Im-3m)", "Re (P6_3/mmc)", "Os (P6_3/mmc)", "Ir (Fm-3m)", "Pt (Fm-3m)", "Au (Fm-3m)", "Hg (Im-3m)", "Hg (P6/mmm)", "Hg (R-3m)", "Tl (Fm-3m)", "Tl (Im-3m)", "Tl (P6_3/mmc)", "Pb (Fm-3m)", "Pb (P6_3/mmc)"], "about": "Plane-wave PAW DFT, on perfect crystals at zero pressure, some of which may really be disordered, or stable only at another pressure or temperature. The main method is r²SCAN. Every method takes the main one's 0 K lattice. The transport is semiclassical, and the scattering isn't calculated: all states are assumed to have equal paths. The mean is a third of the Hall tensor's trace, and is negative for electrons. Our Hall coefficients missed their lab check, which was fixed beforehand for equal paths. In 16 nonmagnetic elements at room temperature, the main method's differed from the measured ones by a median 59%, and had the wrong sign in 5 of the 14 that aren't near zero. For equal times they differed by 41%, with one of those signs wrong and another value near zero, and with the phonons' own scattering by 24% (in 15), with none wrong. Most of the measurements were taken at second hand, and one doubtful one was left out."}, {"for": ["Co (Fm-3m)", "Co (P6_3/mmc)", "Ni (Fm-3m)"], "about": "Plane-wave PAW DFT, on perfect crystals at zero pressure, some of which may really be disordered, or stable only at another pressure or temperature. The main method is r²SCAN. Every method takes the main one's 0 K lattice. The transport is semiclassical, and the scattering isn't calculated: all states are assumed to have equal paths. The mean is a third of the Hall tensor's trace, and is negative for electrons. Our lab check had no magnet. In 31 nonmagnetic metals our Hall coefficients missed it: for equal paths the main method's differed from the measured ones by a median of about 60%, and had the wrong sign in 6 of the 29 that aren't near zero. Some of those measurements are themselves doubtful."}], "members": [{"member": "Li (Fm-3m)", "r²SCAN": -1.23, "PBEsol": -1.17, "LAK": -1.16, "HSE06": -1.25}, {"member": "Li (Im-3m)", "r²SCAN": -1.31, "PBEsol": -1.31, "LAK": -1.31, "HSE06": -1.31}, {"member": "Li (R-3m)", "r²SCAN": -1.04, "PBEsol": -0.999, "LAK": -0.932, "HSE06": -1.01}, {"member": "Na (Im-3m)", "r²SCAN": -2.35, "PBEsol": -2.35, "LAK": -2.35, "HSE06": -2.35}, {"member": "Na (P6_3/mmc)", "r²SCAN": -2.35, "PBEsol": -2.35, "LAK": -2.35, "HSE06": -2.35}, {"member": "Mg (I4/mmm)", "note": "In r²SCAN it relaxed from that space group into Fm-3m (225). Its lattice has imaginary harmonic phonons at 295 K in PBEsol and RPBE, of up to 7.9i meV. Whether the real crystal keeps this structure wasn't calculated. But those methods relax it to another shape, with a c axis over a fifth shorter, and the phonons are that one's. In r²SCAN its bands' parts of the mean Hall coefficient for equal paths nearly cancel, so unequal scattering could change even its sign.", "r²SCAN": -0.291, "PBEsol": -0.38, "LAK": -0.269, "HSE06": -0.338}, {"member": "Mg (Im-3m)", "note": "Its lattice has imaginary harmonic phonons at 295 K in PBEsol and RPBE, of up to 4.3i meV. Whether the real crystal keeps this structure wasn't calculated. In PBEsol and RPBE the program warned that its phonons hadn't converged with their meshes. In r²SCAN its bands' parts of the mean Hall coefficient for equal paths nearly cancel, so unequal scattering could change even its sign.", "r²SCAN": -0.57, "PBEsol": -0.629, "LAK": -0.559, "HSE06": -0.608}, {"member": "Mg (P6_3/mmc)", "note": "For a field along at least one axis, the Hall coefficient's sign depends on the scattering. In r²SCAN its bands' parts of the mean Hall coefficient for equal paths nearly cancel, so unequal scattering could change even its sign.", "r²SCAN": -0.08, "PBEsol": -0.317, "LAK": 0.099, "HSE06": -0.118}, {"member": "Al (Fm-3m)", "r²SCAN": -0.438, "PBEsol": -0.409, "LAK": -0.405, "HSE06": -0.413}, {"member": "P (R-3m)", "note": "Dispersion may matter to its structure, and was left out, so any weakly bound layers or chains may lie too far apart. The mean Hall coefficient's sign depends on the scattering: r²SCAN's for equal paths is the opposite of that for equal times and the phonons' own scattering in r²SCAN, PBEsol and RPBE, and so may be wrong. In r²SCAN its bands' parts of the mean Hall coefficient for equal paths nearly cancel, so unequal scattering could change even its sign.", "r²SCAN": -4.33, "PBEsol": -7.65, "LAK": 15.8, "HSE06": -3.96}, {"member": "K (Cmcm)", "note": "In r²SCAN it relaxed from that space group into P6_3/mmc (194).", "r²SCAN": -4.8, "PBEsol": -4.8, "LAK": -4.8, "HSE06": -4.8}, {"member": "K (Fm-3m)", "r²SCAN": -4.8, "PBEsol": -4.8, "LAK": -4.8, "HSE06": -4.8}, {"member": "K (Im-3m)", "r²SCAN": -4.78, "PBEsol": -4.78, "LAK": -4.78, "HSE06": -4.78}, {"member": "Ca (Fm-3m)", "note": "In r²SCAN the search found a spin-polarised state 18 meV an atom lower, with next to no net moment on any atom. It wasn't taken, so the values are those of the state without spin. r²SCAN tends to overstate metals' magnetism, so the real crystal may have no such state. In r²SCAN its bands' parts of the mean Hall coefficient for equal paths nearly cancel, so unequal scattering could change even its sign.", "r²SCAN": -0.293, "PBEsol": -0.366, "LAK": 0.005, "HSE06": -0.236}, {"member": "Ca (Im-3m)", "note": "In r²SCAN the search found a spin-polarised state 12 meV an atom lower, with next to no net moment on any atom. It wasn't taken, so the values are those of the state without spin. r²SCAN tends to overstate metals' magnetism, so the real crystal may have no such state. Its lattice has imaginary harmonic phonons at 295 K in r²SCAN, PBEsol and RPBE, of up to 0.94i meV. Whether the real crystal keeps this structure wasn't calculated. In r²SCAN its bands' parts of the mean Hall coefficient for equal paths nearly cancel, so unequal scattering could change even its sign.", "r²SCAN": -1.27, "PBEsol": -0.933, "LAK": -1.28, "HSE06": -1.33}, {"member": "Ca (P6_3/mmc)", "note": "In r²SCAN the search found a spin-polarised state 20 meV an atom lower, with next to no net moment on any atom. It wasn't taken, so the values are those of the state without spin. r²SCAN tends to overstate metals' magnetism, so the real crystal may have no such state. The mean Hall coefficient's sign depends on the scattering: r²SCAN's for equal paths is the opposite of that for the phonons' own scattering in r²SCAN, and so may be wrong. In r²SCAN its bands' parts of the mean Hall coefficient for equal paths nearly cancel, so unequal scattering could change even its sign.", "r²SCAN": 0.358, "PBEsol": 4.74, "LAK": -0.343, "HSE06": -0.76}, {"member": "Ti (P6/mmm)"}, {"member": "Ti (P6_3/mmc)", "note": "In HSE06 the program warned of a possible lower state, with a gap or unpaired spins, though true metals can get that warning too. None was searched for. Its lattice has imaginary harmonic phonons at 295 K in r²SCAN, of up to 1.9i meV. Whether the real crystal keeps this structure wasn't calculated. In r²SCAN its bands' parts of the mean Hall coefficient for equal paths nearly cancel, so unequal scattering could change even its sign.", "r²SCAN": -1.11, "PBEsol": -1.1, "LAK": -1.23, "HSE06": -1.46}, {"member": "V (Im-3m)", "note": "In HSE06 the program warned of a possible lower state, with a gap or unpaired spins, though true metals can get that warning too. None was searched for.", "r²SCAN": 0.692, "PBEsol": 0.686, "LAK": 0.704, "HSE06": 0.698}, {"member": "Co (Fm-3m)"}, {"member": "Co (P6_3/mmc)"}, {"member": "Ni (Fm-3m)"}, {"member": "Cu (Fm-3m)", "r²SCAN": -0.357, "PBEsol": -0.358, "LAK": -0.35, "HSE06": -0.375}, {"member": "Zn (P6_3/mmc)", "note": "For a field along at least one axis, the Hall coefficient's sign depends on the scattering.", "r²SCAN": 1.5, "PBEsol": 1.46, "LAK": 1.59, "HSE06": 1.57}, {"member": "Ga (Cmce)", "note": "For a field along at least one axis, the Hall coefficient's sign depends on the scattering. In r²SCAN its bands' parts of the mean Hall coefficient for equal paths nearly cancel, so unequal scattering could change even its sign. In r²SCAN its ρλ differs 6.1-fold between directions, so a polycrystal's Hall coefficient can lie far from this mean.", "r²SCAN": -0.736, "PBEsol": -0.464, "LAK": -2.02, "HSE06": -1.78, "r²SCAN with spin–orbit coupling": -0.495}, {"member": "Ga (Cmcm)", "note": "Its lattice has imaginary harmonic phonons at 295 K in PBEsol and RPBE, of up to 1.3i meV. Whether the real crystal keeps this structure wasn't calculated. In RPBE the program warned that its phonons hadn't converged with their meshes. The mean Hall coefficient's sign depends on the scattering: r²SCAN's for equal paths is the opposite of that for equal times, and so may be wrong. In r²SCAN its bands' parts of the mean Hall coefficient for equal paths nearly cancel, so unequal scattering could change even its sign.", "r²SCAN": -0.034, "PBEsol": -0.114, "LAK": -0.009, "HSE06": -0.087, "r²SCAN with spin–orbit coupling": -0.032}, {"member": "Ga (R-3m)", "note": "In HSE06 the program warned of a possible lower state, with a gap or unpaired spins, though true metals can get that warning too. None was searched for. The mean Hall coefficient's sign depends on the scattering: r²SCAN's for equal paths is the opposite of that for equal times, and so may be wrong. In r²SCAN its bands' parts of the mean Hall coefficient for equal paths nearly cancel, so unequal scattering could change even its sign. In LAK the Hall tensor's terms change sharply with energy, which our row of energies may not resolve, so at 295 K it may be 10% off or more.", "r²SCAN": -0.473, "PBEsol": -0.136, "LAK": -0.35, "HSE06": -0.441, "r²SCAN with spin–orbit coupling": -0.496}, {"member": "Rb (Im-3m)", "r²SCAN": -5.92, "PBEsol": -5.92, "LAK": -5.92, "HSE06": -5.92, "r²SCAN with spin–orbit coupling": -5.92}, {"member": "Sr (Im-3m)", "note": "In r²SCAN the search found a spin-polarised state 36 meV an atom lower, with next to no net moment on any atom. It wasn't taken, so the values are those of the state without spin. r²SCAN tends to overstate metals' magnetism, so the real crystal may have no such state. In r²SCAN its bands' parts of the mean Hall coefficient for equal paths nearly cancel, so unequal scattering could change even its sign. In r²SCAN, LAK and HSE06 the Hall tensor's terms change sharply with energy, which our row of energies may not resolve, so at 295 K it may be 10% off or more.", "PBEsol": 11.4, "LAK": -0.2, "HSE06": -0.707, "r²SCAN with spin–orbit coupling": 1.34}, {"member": "Sr (P6_3/mmc)", "note": "In r²SCAN the search found a spin-polarised state 47 meV an atom lower, with next to no net moment on any atom. It wasn't taken, so the values are those of the state without spin. r²SCAN tends to overstate metals' magnetism, so the real crystal may have no such state.", "r²SCAN": 11.1, "PBEsol": 14.8, "LAK": 10.7, "HSE06": 11.8, "r²SCAN with spin–orbit coupling": 11.6}, {"member": "Zr (P6_3/mmc)", "note": "In HSE06 the program warned of a possible lower state, with a gap or unpaired spins, though true metals can get that warning too. None was searched for.", "r²SCAN": -1.63, "PBEsol": -1.89, "LAK": -1.54, "HSE06": -1.53, "r²SCAN with spin–orbit coupling": -1.59}, {"member": "Nb (Im-3m)", "r²SCAN": 0.949, "PBEsol": 0.955, "LAK": 0.945, "HSE06": 0.945, "r²SCAN with spin–orbit coupling": 0.95}, {"member": "Mo (Im-3m)", "note": "The mean Hall coefficient's sign depends on the scattering: r²SCAN's for equal paths is the opposite of that for equal times and the phonons' own scattering in r²SCAN, PBEsol and RPBE, and so may be wrong. In r²SCAN its bands' parts of the mean Hall coefficient for equal paths nearly cancel, so unequal scattering could change even its sign.", "r²SCAN": -0.039, "PBEsol": -0.036, "LAK": -0.045, "HSE06": -0.046, "r²SCAN with spin–orbit coupling": -0.004}, {"member": "Ru (P6_3/mmc)", "note": "In HSE06 the program warned of a possible lower state, with a gap or unpaired spins, though true metals can get that warning too. None was searched for.", "r²SCAN": 0.255, "PBEsol": 0.25, "LAK": 0.259, "HSE06": 0.253, "r²SCAN with spin–orbit coupling": 0.25}, {"member": "Rh (Fm-3m)", "note": "In r²SCAN its bands' parts of the mean Hall coefficient for equal paths nearly cancel, so unequal scattering could change even its sign.", "r²SCAN": 0.008, "PBEsol": -0.003, "LAK": 0.016, "HSE06": -0.027, "r²SCAN with spin–orbit coupling": 0.003}, {"member": "Pd (Fm-3m)"}, {"member": "Ag (Fm-3m)", "r²SCAN": -0.716, "PBEsol": -0.67, "LAK": -0.733, "HSE06": -0.695, "r²SCAN with spin–orbit coupling": -0.71}, {"member": "Ag (P6_3/mmc)", "r²SCAN": -0.723, "PBEsol": -0.652, "LAK": -0.748, "HSE06": -0.687, "r²SCAN with spin–orbit coupling": -0.714}, {"member": "Cd (P6_3/mmc)", "note": "The mean Hall coefficient's sign depends on the scattering: r²SCAN's for equal paths is the opposite of that for equal times, and so may be wrong.", "r²SCAN": 1.48, "PBEsol": 1.5, "LAK": 1.48, "HSE06": 1.51, "r²SCAN with spin–orbit coupling": 1.48}, {"member": "In (I4/mmm)", "note": "The mean Hall coefficient's sign depends on the scattering: r²SCAN's for equal paths is the opposite of that for equal times and the phonons' own scattering in RPBE, and so may be wrong. In r²SCAN its bands' parts of the mean Hall coefficient for equal paths nearly cancel, so unequal scattering could change even its sign.", "r²SCAN": 0.097, "PBEsol": 0.195, "LAK": 0.091, "HSE06": 0.115, "r²SCAN with spin–orbit coupling": 0.142}, {"member": "Sb (Pm-3m)", "note": "Dispersion may matter to its structure, and was left out, so any weakly bound layers or chains may lie too far apart. Its lattice has imaginary harmonic phonons at 295 K in r²SCAN, PBEsol and RPBE, of up to 17i meV. Whether the real crystal keeps this structure wasn't calculated. In r²SCAN its bands' parts of the mean Hall coefficient for equal paths nearly cancel, so unequal scattering could change even its sign.", "r²SCAN": 0.194, "PBEsol": 0.098, "LAK": 0.252, "HSE06": 0.161, "r²SCAN with spin–orbit coupling": 0.153}, {"member": "I (Immm)", "note": "Dispersion may matter to its structure, and was left out, so any weakly bound layers or chains may lie too far apart. Its lattice has imaginary harmonic phonons at 295 K in r²SCAN, PBEsol and RPBE, of up to 17i meV. Whether the real crystal keeps this structure wasn't calculated. In r²SCAN, PBEsol and RPBE the program warned that its phonons hadn't converged with their meshes. In r²SCAN its ρλ differs 360-fold between directions, so a polycrystal's Hall coefficient can lie far from this mean. In r²SCAN, PBEsol, LAK, HSE06 and r²SCAN with spin–orbit coupling it conducts so poorly in some direction that the Hall components with the current or the Hall voltage along it, and so their mean, may be numerically unsure.", "r²SCAN": 5.03, "PBEsol": 7.2, "LAK": 5.07, "HSE06": 5.21, "r²SCAN with spin–orbit coupling": 4.31}, {"member": "Cs (Fm-3m)", "r²SCAN": -7.61, "PBEsol": -6.19, "LAK": -7.57, "HSE06": -7.41, "r²SCAN with spin–orbit coupling": -7.62}, {"member": "Cs (Im-3m)", "r²SCAN": -7.65, "PBEsol": -7.37, "LAK": -7.64, "HSE06": -7.65, "r²SCAN with spin–orbit coupling": -7.65}, {"member": "Cs (P6_3/mmc)", "note": "In r²SCAN the search found a spin-polarised state 1 meV an atom lower, with next to no net moment on any atom. It wasn't taken, so the values are those of the state without spin. r²SCAN tends to overstate metals' magnetism, so the real crystal may have no such state.", "r²SCAN": -7.23, "PBEsol": -5.63, "LAK": -7.17, "HSE06": -6.67, "r²SCAN with spin–orbit coupling": -7.26}, {"member": "Ba (Cmcm)", "note": "In r²SCAN the search found a spin-polarised state 86 meV an atom lower, with next to no net moment on any atom. It wasn't taken, so the values are those of the state without spin. r²SCAN tends to overstate metals' magnetism, so the real crystal may have no such state. In HSE06 the program warned of a possible lower state, with a gap or unpaired spins, though true metals can get that warning too. None was searched for. Its lattice has imaginary harmonic phonons at 295 K in r²SCAN, of up to 1.5i meV. Whether the real crystal keeps this structure wasn't calculated. In r²SCAN the program warned that its phonons hadn't converged with their meshes.", "r²SCAN": 11.5, "PBEsol": 11.9, "LAK": 11.2, "HSE06": 15.8, "r²SCAN with spin–orbit coupling": 11.9}, {"member": "Ba (Fm-3m)", "note": "In r²SCAN the search found a spin-polarised state 35 meV an atom lower, with next to no net moment on any atom. It wasn't taken, so the values are those of the state without spin. r²SCAN tends to overstate metals' magnetism, so the real crystal may have no such state. In HSE06 the program found a gap on its coarse mesh, and warned that it may be false. Its lattice has imaginary harmonic phonons at 295 K in r²SCAN, of up to 0.56i meV. Whether the real crystal keeps this structure wasn't calculated.", "r²SCAN": 27.2, "PBEsol": 14.3, "LAK": 81.5, "HSE06": 39.3, "r²SCAN with spin–orbit coupling": 28.9}, {"member": "Ba (Im-3m)", "note": "In r²SCAN the search found a spin-polarised state 17 meV an atom lower, with next to no net moment on any atom. It wasn't taken, so the values are those of the state without spin. r²SCAN tends to overstate metals' magnetism, so the real crystal may have no such state.", "r²SCAN": 6.37, "PBEsol": 9.12, "LAK": 5.74, "HSE06": 7.76, "r²SCAN with spin–orbit coupling": 6.46}, {"member": "La (Fm-3m)", "note": "In r²SCAN the search found a spin-polarised state 13 meV an atom lower, with next to no net moment on any atom. It wasn't taken, so the values are those of the state without spin. r²SCAN tends to overstate metals' magnetism, so the real crystal may have no such state. Its lattice has imaginary harmonic phonons at 295 K in r²SCAN, of up to 3.1i meV. Whether the real crystal keeps this structure wasn't calculated. In r²SCAN the program warned that its phonons hadn't converged with their meshes.", "r²SCAN": -0.126, "PBEsol": -0.206, "LAK": -0.091, "HSE06": 0.533, "r²SCAN with spin–orbit coupling": -0.084}, {"member": "La (P6_3/mmc)", "note": "In r²SCAN the search found a spin-polarised state 22 meV an atom lower, with next to no net moment on any atom. It wasn't taken, so the values are those of the state without spin. r²SCAN tends to overstate metals' magnetism, so the real crystal may have no such state. In HSE06 the program warned of a possible lower state, with a gap or unpaired spins, though true metals can get that warning too. None was searched for. Its lattice has imaginary harmonic phonons at 295 K in r²SCAN and PBEsol, of up to 4i meV. Whether the real crystal keeps this structure wasn't calculated. In r²SCAN the program warned that its phonons hadn't converged with their meshes.", "r²SCAN": -3.04, "PBEsol": -3.6, "LAK": -2.57, "HSE06": -1.57, "r²SCAN with spin–orbit coupling": -2.79}, {"member": "Hf (P6_3/mmc)", "note": "In HSE06 the program warned of a possible lower state, with a gap or unpaired spins, though true metals can get that warning too. None was searched for. In r²SCAN its bands' parts of the mean Hall coefficient for equal paths nearly cancel, so unequal scattering could change even its sign.", "r²SCAN": -1.41, "PBEsol": -1.32, "LAK": -1.67, "HSE06": -1.69, "r²SCAN with spin–orbit coupling": -1.37}, {"member": "Ta (Im-3m)", "r²SCAN": 0.939, "PBEsol": 0.932, "LAK": 0.949, "HSE06": 0.949, "r²SCAN with spin–orbit coupling": 0.941}, {"member": "W (Im-3m)", "note": "The mean Hall coefficient's sign depends on the scattering: r²SCAN's for equal paths is the opposite of that for equal times and the phonons' own scattering in r²SCAN, PBEsol and RPBE, and so may be wrong. In r²SCAN its bands' parts of the mean Hall coefficient for equal paths nearly cancel, so unequal scattering could change even its sign.", "r²SCAN": -0.515, "PBEsol": -0.768, "LAK": -0.982, "HSE06": -0.823, "r²SCAN with spin–orbit coupling": 0.051}, {"member": "Re (P6_3/mmc)", "note": "In HSE06 the program warned of a possible lower state, with a gap or unpaired spins, though true metals can get that warning too. None was searched for. Its lattice has imaginary harmonic phonons at 295 K in r²SCAN, of up to 1.3i meV. Whether the real crystal keeps this structure wasn't calculated.", "r²SCAN": 0.522, "PBEsol": 0.531, "LAK": 0.517, "HSE06": 0.469, "r²SCAN with spin–orbit coupling": 1.49}, {"member": "Os (P6_3/mmc)", "note": "In HSE06 the program warned of a possible lower state, with a gap or unpaired spins, though true metals can get that warning too. None was searched for. The mean Hall coefficient's sign depends on the scattering: r²SCAN's for equal paths is the opposite of that for equal times and the phonons' own scattering in r²SCAN, PBEsol and RPBE, and so may be wrong. In r²SCAN its bands' parts of the mean Hall coefficient for equal paths nearly cancel, so unequal scattering could change even its sign.", "r²SCAN": -0.032, "PBEsol": -0.018, "LAK": -0.133, "HSE06": -0.093, "r²SCAN with spin–orbit coupling": -0.153}, {"member": "Ir (Fm-3m)", "note": "The mean Hall coefficient's sign depends on the scattering: r²SCAN's for equal paths is the opposite of that for equal times and the phonons' own scattering in r²SCAN, PBEsol and RPBE, and so may be wrong. In r²SCAN its bands' parts of the mean Hall coefficient for equal paths nearly cancel, so unequal scattering could change even its sign.", "r²SCAN": -0.111, "PBEsol": -0.107, "LAK": -0.123, "HSE06": -0.141, "r²SCAN with spin–orbit coupling": -0.134}, {"member": "Pt (Fm-3m)"}, {"member": "Au (Fm-3m)", "r²SCAN": -0.699, "PBEsol": -0.657, "LAK": -0.742, "HSE06": -0.663, "r²SCAN with spin–orbit coupling": -0.66}, {"member": "Hg (Im-3m)", "note": "Its lattice has imaginary harmonic phonons at 295 K in r²SCAN and PBEsol, of up to 1.6i meV. Whether the real crystal keeps this structure wasn't calculated. In r²SCAN and PBEsol the program warned that its phonons hadn't converged with their meshes.", "r²SCAN": -7.88, "PBEsol": -6.54, "LAK": -10.2, "HSE06": -6.13, "r²SCAN with spin–orbit coupling": -7.31}, {"member": "Hg (P6/mmm)", "note": "Its lattice has imaginary harmonic phonons at 295 K in r²SCAN and PBEsol, of up to 1.9i meV. Whether the real crystal keeps this structure wasn't calculated. In r²SCAN and PBEsol the program warned that its phonons hadn't converged with their meshes.", "r²SCAN": -11.7, "PBEsol": -10.7, "LAK": -12.7, "HSE06": -10.5, "r²SCAN with spin–orbit coupling": -11.3}, {"member": "Hg (R-3m)", "note": "Its lattice has imaginary harmonic phonons at 295 K in r²SCAN and PBEsol, of up to 0.85i meV. Whether the real crystal keeps this structure wasn't calculated. In r²SCAN and PBEsol the program warned that its phonons hadn't converged with their meshes. In r²SCAN its bands' parts of the mean Hall coefficient for equal paths nearly cancel, so unequal scattering could change even its sign.", "r²SCAN": -0.86, "PBEsol": -0.884, "LAK": -0.785, "HSE06": -0.896, "r²SCAN with spin–orbit coupling": -0.869}, {"member": "Tl (Fm-3m)", "note": "Its lattice has imaginary harmonic phonons at 295 K in r²SCAN and RPBE, of up to 1.3i meV. Whether the real crystal keeps this structure wasn't calculated. In r²SCAN and RPBE the program warned that its phonons hadn't converged with their meshes.", "r²SCAN": 0.92, "PBEsol": 0.936, "LAK": 0.804, "HSE06": 1.01, "r²SCAN with spin–orbit coupling": 1.58}, {"member": "Tl (Im-3m)", "note": "Its lattice has imaginary harmonic phonons at 295 K in r²SCAN, PBEsol and RPBE, of up to 1.4i meV. Whether the real crystal keeps this structure wasn't calculated. In r²SCAN, PBEsol and RPBE the program warned that its phonons hadn't converged with their meshes. In r²SCAN its bands' parts of the mean Hall coefficient for equal paths nearly cancel, so unequal scattering could change even its sign.", "r²SCAN": -0.369, "PBEsol": -0.441, "LAK": -0.231, "HSE06": -0.567, "r²SCAN with spin–orbit coupling": 0.859}, {"member": "Tl (P6_3/mmc)", "r²SCAN": -1.19, "PBEsol": -1.27, "LAK": -0.859, "HSE06": -1.48, "r²SCAN with spin–orbit coupling": -0.384}, {"member": "Pb (Fm-3m)", "note": "The mean Hall coefficient's sign depends on the scattering: r²SCAN's for equal paths is the opposite of that for the phonons' own scattering in r²SCAN, PBEsol and RPBE, and so may be wrong. In r²SCAN its bands' parts of the mean Hall coefficient for equal paths nearly cancel, so unequal scattering could change even its sign.", "r²SCAN": -0.298, "PBEsol": -0.317, "LAK": -0.327, "HSE06": -0.299, "r²SCAN with spin–orbit coupling": -0.399}, {"member": "Pb (P6_3/mmc)", "note": "For a field along at least one axis, the Hall coefficient's sign depends on the scattering. In r²SCAN its bands' parts of the mean Hall coefficient for equal paths nearly cancel, so unequal scattering could change even its sign.", "r²SCAN": 0.272, "PBEsol": 0.352, "LAK": 0.408, "HSE06": 0.244, "r²SCAN with spin–orbit coupling": 0.511}]}, {"quantity": "the mean weak-field Hall coefficient at 295 K, for equal relaxation times, in 1e-10 m³/C", "methods_and_checks": [{"for": ["Li (Fm-3m)", "Li (Im-3m)", "Li (R-3m)", "Na (Im-3m)", "Na (P6_3/mmc)", "Mg (I4/mmm)", "Mg (Im-3m)", "Mg (P6_3/mmc)", "Al (Fm-3m)", "P (R-3m)", "K (Cmcm)", "K (Fm-3m)", "K (Im-3m)", "Ca (Fm-3m)", "Ca (Im-3m)", "Ca (P6_3/mmc)", "Ti (P6/mmm)", "Ti (P6_3/mmc)", "V (Im-3m)", "Cu (Fm-3m)", "Zn (P6_3/mmc)", "Ga (Cmce)", "Ga (Cmcm)", "Ga (R-3m)", "Rb (Im-3m)", "Sr (Im-3m)", "Sr (P6_3/mmc)", "Zr (P6_3/mmc)", "Nb (Im-3m)", "Mo (Im-3m)", "Ru (P6_3/mmc)", "Rh (Fm-3m)", "Pd (Fm-3m)", "Ag (Fm-3m)", "Ag (P6_3/mmc)", "Cd (P6_3/mmc)", "In (I4/mmm)", "Sb (Pm-3m)", "I (Immm)", "Cs (Fm-3m)", "Cs (Im-3m)", "Cs (P6_3/mmc)", "Ba (Cmcm)", "Ba (Fm-3m)", "Ba (Im-3m)", "La (Fm-3m)", "La (P6_3/mmc)", "Hf (P6_3/mmc)", "Ta (Im-3m)", "W (Im-3m)", "Re (P6_3/mmc)", "Os (P6_3/mmc)", "Ir (Fm-3m)", "Pt (Fm-3m)", "Au (Fm-3m)", "Hg (Im-3m)", "Hg (P6/mmm)", "Hg (R-3m)", "Tl (Fm-3m)", "Tl (Im-3m)", "Tl (P6_3/mmc)", "Pb (Fm-3m)", "Pb (P6_3/mmc)"], "about": "Plane-wave PAW DFT, on perfect crystals at zero pressure, some of which may really be disordered, or stable only at another pressure or temperature. The main method is r²SCAN. Every method takes the main one's 0 K lattice. The transport is semiclassical, and the scattering isn't calculated: all states are assumed to have equal times. The mean is a third of the Hall tensor's trace, and is negative for electrons. Our Hall coefficients missed their lab check, which was fixed beforehand for equal paths. In 16 nonmagnetic elements at room temperature, the main method's differed from the measured ones by a median 59%, and had the wrong sign in 5 of the 14 that aren't near zero. For equal times they differed by 41%, with one of those signs wrong and another value near zero, and with the phonons' own scattering by 24% (in 15), with none wrong. Most of the measurements were taken at second hand, and one doubtful one was left out."}, {"for": ["Co (Fm-3m)", "Co (P6_3/mmc)", "Ni (Fm-3m)"], "about": "Plane-wave PAW DFT, on perfect crystals at zero pressure, some of which may really be disordered, or stable only at another pressure or temperature. The main method is r²SCAN. Every method takes the main one's 0 K lattice. The transport is semiclassical, and the scattering isn't calculated: all states are assumed to have equal times. The mean is a third of the Hall tensor's trace, and is negative for electrons. Our lab check had no magnet. In 31 nonmagnetic metals our Hall coefficients missed it: for equal paths the main method's differed from the measured ones by a median of about 60%, and had the wrong sign in 6 of the 29 that aren't near zero. Some of those measurements are themselves doubtful."}], "members": [{"member": "Li (Fm-3m)", "r²SCAN": -1.23, "PBEsol": -1.22, "LAK": -1.22, "HSE06": -1.24}, {"member": "Li (Im-3m)", "r²SCAN": -1.27, "PBEsol": -1.26, "LAK": -1.26, "HSE06": -1.27}, {"member": "Li (R-3m)", "r²SCAN": -1.26, "PBEsol": -1.25, "LAK": -1.25, "HSE06": -1.26}, {"member": "Na (Im-3m)", "r²SCAN": -2.35, "PBEsol": -2.35, "LAK": -2.35, "HSE06": -2.35}, {"member": "Na (P6_3/mmc)", "r²SCAN": -2.35, "PBEsol": -2.35, "LAK": -2.35, "HSE06": -2.35}, {"member": "Mg (I4/mmm)", "note": "In r²SCAN it relaxed from that space group into Fm-3m (225). Its lattice has imaginary harmonic phonons at 295 K in PBEsol and RPBE, of up to 7.9i meV. Whether the real crystal keeps this structure wasn't calculated. But those methods relax it to another shape, with a c axis over a fifth shorter, and the phonons are that one's. In r²SCAN its bands' parts of the mean Hall coefficient for equal paths nearly cancel, so unequal scattering could change even its sign.", "r²SCAN": -0.511, "PBEsol": -0.627, "LAK": -0.487, "HSE06": -0.584}, {"member": "Mg (Im-3m)", "note": "Its lattice has imaginary harmonic phonons at 295 K in PBEsol and RPBE, of up to 4.3i meV. Whether the real crystal keeps this structure wasn't calculated. In PBEsol and RPBE the program warned that its phonons hadn't converged with their meshes. In r²SCAN its bands' parts of the mean Hall coefficient for equal paths nearly cancel, so unequal scattering could change even its sign.", "r²SCAN": -0.351, "PBEsol": -0.537, "LAK": -0.318, "HSE06": -0.451}, {"member": "Mg (P6_3/mmc)", "note": "For a field along at least one axis, the Hall coefficient's sign depends on the scattering. In r²SCAN its bands' parts of the mean Hall coefficient for equal paths nearly cancel, so unequal scattering could change even its sign.", "r²SCAN": 0.009, "PBEsol": -0.486, "LAK": -0.111, "HSE06": -0.39}, {"member": "Al (Fm-3m)", "r²SCAN": 0.01, "PBEsol": -0.12, "LAK": 0.051, "HSE06": -0.052}, {"member": "P (R-3m)", "note": "Dispersion may matter to its structure, and was left out, so any weakly bound layers or chains may lie too far apart. The mean Hall coefficient's sign depends on the scattering: r²SCAN's for equal paths is the opposite of that for equal times and the phonons' own scattering in r²SCAN, PBEsol and RPBE, and so may be wrong. In r²SCAN its bands' parts of the mean Hall coefficient for equal paths nearly cancel, so unequal scattering could change even its sign.", "r²SCAN": 19.2, "PBEsol": 10.8, "LAK": 30.5, "HSE06": 29.8}, {"member": "K (Cmcm)", "note": "In r²SCAN it relaxed from that space group into P6_3/mmc (194).", "r²SCAN": -4.79, "PBEsol": -4.79, "LAK": -4.79, "HSE06": -4.8}, {"member": "K (Fm-3m)", "r²SCAN": -4.8, "PBEsol": -4.8, "LAK": -4.8, "HSE06": -4.8}, {"member": "K (Im-3m)", "r²SCAN": -4.78, "PBEsol": -4.78, "LAK": -4.78, "HSE06": -4.78}, {"member": "Ca (Fm-3m)", "note": "In r²SCAN the search found a spin-polarised state 18 meV an atom lower, with next to no net moment on any atom. It wasn't taken, so the values are those of the state without spin. r²SCAN tends to overstate metals' magnetism, so the real crystal may have no such state. In r²SCAN its bands' parts of the mean Hall coefficient for equal paths nearly cancel, so unequal scattering could change even its sign.", "r²SCAN": -3.4, "PBEsol": -2.01, "LAK": -3.94, "HSE06": -3.15}, {"member": "Ca (Im-3m)", "note": "In r²SCAN the search found a spin-polarised state 12 meV an atom lower, with next to no net moment on any atom. It wasn't taken, so the values are those of the state without spin. r²SCAN tends to overstate metals' magnetism, so the real crystal may have no such state. Its lattice has imaginary harmonic phonons at 295 K in r²SCAN, PBEsol and RPBE, of up to 0.94i meV. Whether the real crystal keeps this structure wasn't calculated. In r²SCAN its bands' parts of the mean Hall coefficient for equal paths nearly cancel, so unequal scattering could change even its sign.", "r²SCAN": -0.659, "PBEsol": 1.93, "LAK": -1.34, "HSE06": -1.32}, {"member": "Ca (P6_3/mmc)", "note": "In r²SCAN the search found a spin-polarised state 20 meV an atom lower, with next to no net moment on any atom. It wasn't taken, so the values are those of the state without spin. r²SCAN tends to overstate metals' magnetism, so the real crystal may have no such state. The mean Hall coefficient's sign depends on the scattering: r²SCAN's for equal paths is the opposite of that for the phonons' own scattering in r²SCAN, and so may be wrong. In r²SCAN its bands' parts of the mean Hall coefficient for equal paths nearly cancel, so unequal scattering could change even its sign.", "r²SCAN": 0.624, "PBEsol": 2.64, "LAK": 0.129, "HSE06": -0.262}, {"member": "Ti (P6/mmm)"}, {"member": "Ti (P6_3/mmc)", "note": "In HSE06 the program warned of a possible lower state, with a gap or unpaired spins, though true metals can get that warning too. None was searched for. Its lattice has imaginary harmonic phonons at 295 K in r²SCAN, of up to 1.9i meV. Whether the real crystal keeps this structure wasn't calculated. In r²SCAN its bands' parts of the mean Hall coefficient for equal paths nearly cancel, so unequal scattering could change even its sign.", "r²SCAN": -0.549, "PBEsol": -0.201, "LAK": -1.02, "HSE06": -1.4}, {"member": "V (Im-3m)", "note": "In HSE06 the program warned of a possible lower state, with a gap or unpaired spins, though true metals can get that warning too. None was searched for.", "r²SCAN": 0.726, "PBEsol": 0.709, "LAK": 0.744, "HSE06": 0.704}, {"member": "Co (Fm-3m)"}, {"member": "Co (P6_3/mmc)"}, {"member": "Ni (Fm-3m)"}, {"member": "Cu (Fm-3m)", "r²SCAN": -0.452, "PBEsol": -0.453, "LAK": -0.444, "HSE06": -0.472}, {"member": "Zn (P6_3/mmc)", "note": "For a field along at least one axis, the Hall coefficient's sign depends on the scattering.", "r²SCAN": 0.334, "PBEsol": 0.242, "LAK": 0.451, "HSE06": 0.358}, {"member": "Ga (Cmce)", "note": "For a field along at least one axis, the Hall coefficient's sign depends on the scattering. In r²SCAN its bands' parts of the mean Hall coefficient for equal paths nearly cancel, so unequal scattering could change even its sign. In r²SCAN its ρλ differs 6.1-fold between directions, so a polycrystal's Hall coefficient can lie far from this mean.", "r²SCAN": -4.27, "PBEsol": -2.92, "LAK": -5.26, "HSE06": -4.86, "r²SCAN with spin–orbit coupling": -4.26}, {"member": "Ga (Cmcm)", "note": "Its lattice has imaginary harmonic phonons at 295 K in PBEsol and RPBE, of up to 1.3i meV. Whether the real crystal keeps this structure wasn't calculated. In RPBE the program warned that its phonons hadn't converged with their meshes. The mean Hall coefficient's sign depends on the scattering: r²SCAN's for equal paths is the opposite of that for equal times, and so may be wrong. In r²SCAN its bands' parts of the mean Hall coefficient for equal paths nearly cancel, so unequal scattering could change even its sign.", "r²SCAN": 0.132, "PBEsol": 0.03, "LAK": 0.17, "HSE06": 0.086, "r²SCAN with spin–orbit coupling": 0.131}, {"member": "Ga (R-3m)", "note": "In HSE06 the program warned of a possible lower state, with a gap or unpaired spins, though true metals can get that warning too. None was searched for. The mean Hall coefficient's sign depends on the scattering: r²SCAN's for equal paths is the opposite of that for equal times, and so may be wrong. In r²SCAN its bands' parts of the mean Hall coefficient for equal paths nearly cancel, so unequal scattering could change even its sign. In LAK the Hall tensor's terms change sharply with energy, which our row of energies may not resolve, so at 295 K it may be 10% off or more.", "r²SCAN": 0.829, "PBEsol": 0.828, "LAK": 0.699, "HSE06": 0.821, "r²SCAN with spin–orbit coupling": 0.847}, {"member": "Rb (Im-3m)", "r²SCAN": -5.91, "PBEsol": -5.88, "LAK": -5.91, "HSE06": -5.9, "r²SCAN with spin–orbit coupling": -5.91}, {"member": "Sr (Im-3m)", "note": "In r²SCAN the search found a spin-polarised state 36 meV an atom lower, with next to no net moment on any atom. It wasn't taken, so the values are those of the state without spin. r²SCAN tends to overstate metals' magnetism, so the real crystal may have no such state. In r²SCAN its bands' parts of the mean Hall coefficient for equal paths nearly cancel, so unequal scattering could change even its sign. In r²SCAN, LAK and HSE06 the Hall tensor's terms change sharply with energy, which our row of energies may not resolve, so at 295 K it may be 10% off or more.", "r²SCAN": 13.0, "PBEsol": 29.4, "LAK": 8.82, "HSE06": 9.68, "r²SCAN with spin–orbit coupling": 13.2}, {"member": "Sr (P6_3/mmc)", "note": "In r²SCAN the search found a spin-polarised state 47 meV an atom lower, with next to no net moment on any atom. It wasn't taken, so the values are those of the state without spin. r²SCAN tends to overstate metals' magnetism, so the real crystal may have no such state.", "r²SCAN": 5.58, "PBEsol": 16.3, "LAK": 4.45, "HSE06": 4.89, "r²SCAN with spin–orbit coupling": 6.42}, {"member": "Zr (P6_3/mmc)", "note": "In HSE06 the program warned of a possible lower state, with a gap or unpaired spins, though true metals can get that warning too. None was searched for.", "r²SCAN": -0.181, "PBEsol": -0.118, "LAK": -0.511, "HSE06": -0.776, "r²SCAN with spin–orbit coupling": -0.187}, {"member": "Nb (Im-3m)", "r²SCAN": 0.791, "PBEsol": 0.775, "LAK": 0.811, "HSE06": 0.816, "r²SCAN with spin–orbit coupling": 0.789}, {"member": "Mo (Im-3m)", "note": "The mean Hall coefficient's sign depends on the scattering: r²SCAN's for equal paths is the opposite of that for equal times and the phonons' own scattering in r²SCAN, PBEsol and RPBE, and so may be wrong. In r²SCAN its bands' parts of the mean Hall coefficient for equal paths nearly cancel, so unequal scattering could change even its sign.", "r²SCAN": 0.875, "PBEsol": 0.902, "LAK": 0.836, "HSE06": 0.754, "r²SCAN with spin–orbit coupling": 0.976}, {"member": "Ru (P6_3/mmc)", "note": "In HSE06 the program warned of a possible lower state, with a gap or unpaired spins, though true metals can get that warning too. None was searched for.", "r²SCAN": 0.912, "PBEsol": 0.894, "LAK": 0.928, "HSE06": 0.82, "r²SCAN with spin–orbit coupling": 0.877}, {"member": "Rh (Fm-3m)", "note": "In r²SCAN its bands' parts of the mean Hall coefficient for equal paths nearly cancel, so unequal scattering could change even its sign.", "r²SCAN": 0.641, "PBEsol": 0.617, "LAK": 0.481, "HSE06": -0.121, "r²SCAN with spin–orbit coupling": 0.443}, {"member": "Pd (Fm-3m)"}, {"member": "Ag (Fm-3m)", "r²SCAN": -0.857, "PBEsol": -0.812, "LAK": -0.876, "HSE06": -0.846, "r²SCAN with spin–orbit coupling": -0.852}, {"member": "Ag (P6_3/mmc)", "r²SCAN": -0.929, "PBEsol": -0.884, "LAK": -0.946, "HSE06": -0.916, "r²SCAN with spin–orbit coupling": -0.923}, {"member": "Cd (P6_3/mmc)", "note": "The mean Hall coefficient's sign depends on the scattering: r²SCAN's for equal paths is the opposite of that for equal times, and so may be wrong.", "r²SCAN": -0.202, "PBEsol": -0.198, "LAK": -0.054, "HSE06": -0.103, "r²SCAN with spin–orbit coupling": -0.172}, {"member": "In (I4/mmm)", "note": "The mean Hall coefficient's sign depends on the scattering: r²SCAN's for equal paths is the opposite of that for equal times and the phonons' own scattering in RPBE, and so may be wrong. In r²SCAN its bands' parts of the mean Hall coefficient for equal paths nearly cancel, so unequal scattering could change even its sign.", "r²SCAN": -0.18, "PBEsol": -0.19, "LAK": -0.169, "HSE06": -0.186, "r²SCAN with spin–orbit coupling": -0.158}, {"member": "Sb (Pm-3m)", "note": "Dispersion may matter to its structure, and was left out, so any weakly bound layers or chains may lie too far apart. Its lattice has imaginary harmonic phonons at 295 K in r²SCAN, PBEsol and RPBE, of up to 17i meV. Whether the real crystal keeps this structure wasn't calculated. In r²SCAN its bands' parts of the mean Hall coefficient for equal paths nearly cancel, so unequal scattering could change even its sign.", "r²SCAN": 0.275, "PBEsol": 0.172, "LAK": 0.33, "HSE06": 0.248, "r²SCAN with spin–orbit coupling": 0.213}, {"member": "I (Immm)", "note": "Dispersion may matter to its structure, and was left out, so any weakly bound layers or chains may lie too far apart. Its lattice has imaginary harmonic phonons at 295 K in r²SCAN, PBEsol and RPBE, of up to 17i meV. Whether the real crystal keeps this structure wasn't calculated. In r²SCAN, PBEsol and RPBE the program warned that its phonons hadn't converged with their meshes. In r²SCAN its ρλ differs 360-fold between directions, so a polycrystal's Hall coefficient can lie far from this mean. In r²SCAN, PBEsol, LAK, HSE06 and r²SCAN with spin–orbit coupling it conducts so poorly in some direction that the Hall components with the current or the Hall voltage along it, and so their mean, may be numerically unsure.", "r²SCAN": 2.23, "PBEsol": 1.57, "LAK": 2.54, "HSE06": 2.95, "r²SCAN with spin–orbit coupling": 0.998}, {"member": "Cs (Fm-3m)", "r²SCAN": -7.44, "PBEsol": -6.81, "LAK": -7.38, "HSE06": -7.33, "r²SCAN with spin–orbit coupling": -7.45}, {"member": "Cs (Im-3m)", "r²SCAN": -7.41, "PBEsol": -6.98, "LAK": -7.36, "HSE06": -7.37, "r²SCAN with spin–orbit coupling": -7.42}, {"member": "Cs (P6_3/mmc)", "note": "In r²SCAN the search found a spin-polarised state 1 meV an atom lower, with next to no net moment on any atom. It wasn't taken, so the values are those of the state without spin. r²SCAN tends to overstate metals' magnetism, so the real crystal may have no such state.", "r²SCAN": -7.55, "PBEsol": -7.07, "LAK": -7.51, "HSE06": -7.45, "r²SCAN with spin–orbit coupling": -7.6}, {"member": "Ba (Cmcm)", "note": "In r²SCAN the search found a spin-polarised state 86 meV an atom lower, with next to no net moment on any atom. It wasn't taken, so the values are those of the state without spin. r²SCAN tends to overstate metals' magnetism, so the real crystal may have no such state. In HSE06 the program warned of a possible lower state, with a gap or unpaired spins, though true metals can get that warning too. None was searched for. Its lattice has imaginary harmonic phonons at 295 K in r²SCAN, of up to 1.5i meV. Whether the real crystal keeps this structure wasn't calculated. In r²SCAN the program warned that its phonons hadn't converged with their meshes.", "r²SCAN": 16.0, "PBEsol": 18.2, "LAK": 11.8, "HSE06": 22.2, "r²SCAN with spin–orbit coupling": 15.5}, {"member": "Ba (Fm-3m)", "note": "In r²SCAN the search found a spin-polarised state 35 meV an atom lower, with next to no net moment on any atom. It wasn't taken, so the values are those of the state without spin. r²SCAN tends to overstate metals' magnetism, so the real crystal may have no such state. In HSE06 the program found a gap on its coarse mesh, and warned that it may be false. Its lattice has imaginary harmonic phonons at 295 K in r²SCAN, of up to 0.56i meV. Whether the real crystal keeps this structure wasn't calculated.", "r²SCAN": 45.0, "PBEsol": 26.8, "LAK": 127.0, "HSE06": 73.7, "r²SCAN with spin–orbit coupling": 42.9}, {"member": "Ba (Im-3m)", "note": "In r²SCAN the search found a spin-polarised state 17 meV an atom lower, with next to no net moment on any atom. It wasn't taken, so the values are those of the state without spin. r²SCAN tends to overstate metals' magnetism, so the real crystal may have no such state.", "r²SCAN": 7.72, "PBEsol": 10.8, "LAK": 6.95, "HSE06": 10.3, "r²SCAN with spin–orbit coupling": 7.68}, {"member": "La (Fm-3m)", "note": "In r²SCAN the search found a spin-polarised state 13 meV an atom lower, with next to no net moment on any atom. It wasn't taken, so the values are those of the state without spin. r²SCAN tends to overstate metals' magnetism, so the real crystal may have no such state. Its lattice has imaginary harmonic phonons at 295 K in r²SCAN, of up to 3.1i meV. Whether the real crystal keeps this structure wasn't calculated. In r²SCAN the program warned that its phonons hadn't converged with their meshes.", "r²SCAN": -0.289, "PBEsol": -0.317, "LAK": -0.342, "HSE06": 0.182, "r²SCAN with spin–orbit coupling": -0.305}, {"member": "La (P6_3/mmc)", "note": "In r²SCAN the search found a spin-polarised state 22 meV an atom lower, with next to no net moment on any atom. It wasn't taken, so the values are those of the state without spin. r²SCAN tends to overstate metals' magnetism, so the real crystal may have no such state. In HSE06 the program warned of a possible lower state, with a gap or unpaired spins, though true metals can get that warning too. None was searched for. Its lattice has imaginary harmonic phonons at 295 K in r²SCAN and PBEsol, of up to 4i meV. Whether the real crystal keeps this structure wasn't calculated. In r²SCAN the program warned that its phonons hadn't converged with their meshes.", "r²SCAN": -1.38, "PBEsol": -2.07, "LAK": -0.843, "HSE06": -0.448, "r²SCAN with spin–orbit coupling": -0.932}, {"member": "Hf (P6_3/mmc)", "note": "In HSE06 the program warned of a possible lower state, with a gap or unpaired spins, though true metals can get that warning too. None was searched for. In r²SCAN its bands' parts of the mean Hall coefficient for equal paths nearly cancel, so unequal scattering could change even its sign.", "r²SCAN": -1.6, "PBEsol": -1.22, "LAK": -2.0, "HSE06": -2.09, "r²SCAN with spin–orbit coupling": -1.32}, {"member": "Ta (Im-3m)", "r²SCAN": 0.768, "PBEsol": 0.762, "LAK": 0.745, "HSE06": 0.778, "r²SCAN with spin–orbit coupling": 0.756}, {"member": "W (Im-3m)", "note": "The mean Hall coefficient's sign depends on the scattering: r²SCAN's for equal paths is the opposite of that for equal times and the phonons' own scattering in r²SCAN, PBEsol and RPBE, and so may be wrong. In r²SCAN its bands' parts of the mean Hall coefficient for equal paths nearly cancel, so unequal scattering could change even its sign.", "r²SCAN": 0.23, "PBEsol": 0.43, "LAK": -0.27, "HSE06": -0.193, "r²SCAN with spin–orbit coupling": 0.651}, {"member": "Re (P6_3/mmc)", "note": "In HSE06 the program warned of a possible lower state, with a gap or unpaired spins, though true metals can get that warning too. None was searched for. Its lattice has imaginary harmonic phonons at 295 K in r²SCAN, of up to 1.3i meV. Whether the real crystal keeps this structure wasn't calculated.", "r²SCAN": 1.42, "PBEsol": 1.39, "LAK": 1.41, "HSE06": 1.37, "r²SCAN with spin–orbit coupling": 2.71}, {"member": "Os (P6_3/mmc)", "note": "In HSE06 the program warned of a possible lower state, with a gap or unpaired spins, though true metals can get that warning too. None was searched for. The mean Hall coefficient's sign depends on the scattering: r²SCAN's for equal paths is the opposite of that for equal times and the phonons' own scattering in r²SCAN, PBEsol and RPBE, and so may be wrong. In r²SCAN its bands' parts of the mean Hall coefficient for equal paths nearly cancel, so unequal scattering could change even its sign.", "r²SCAN": 0.198, "PBEsol": 0.22, "LAK": -0.016, "HSE06": 0.021, "r²SCAN with spin–orbit coupling": -0.066}, {"member": "Ir (Fm-3m)", "note": "The mean Hall coefficient's sign depends on the scattering: r²SCAN's for equal paths is the opposite of that for equal times and the phonons' own scattering in r²SCAN, PBEsol and RPBE, and so may be wrong. In r²SCAN its bands' parts of the mean Hall coefficient for equal paths nearly cancel, so unequal scattering could change even its sign.", "r²SCAN": 0.377, "PBEsol": 0.382, "LAK": 0.341, "HSE06": 0.276, "r²SCAN with spin–orbit coupling": 0.247}, {"member": "Pt (Fm-3m)"}, {"member": "Au (Fm-3m)", "r²SCAN": -0.841, "PBEsol": -0.801, "LAK": -0.885, "HSE06": -0.791, "r²SCAN with spin–orbit coupling": -0.776}, {"member": "Hg (Im-3m)", "note": "Its lattice has imaginary harmonic phonons at 295 K in r²SCAN and PBEsol, of up to 1.6i meV. Whether the real crystal keeps this structure wasn't calculated. In r²SCAN and PBEsol the program warned that its phonons hadn't converged with their meshes.", "r²SCAN": -6.08, "PBEsol": -5.5, "LAK": -7.08, "HSE06": -4.88, "r²SCAN with spin–orbit coupling": -5.94}, {"member": "Hg (P6/mmm)", "note": "Its lattice has imaginary harmonic phonons at 295 K in r²SCAN and PBEsol, of up to 1.9i meV. Whether the real crystal keeps this structure wasn't calculated. In r²SCAN and PBEsol the program warned that its phonons hadn't converged with their meshes.", "r²SCAN": -6.27, "PBEsol": -6.33, "LAK": -5.92, "HSE06": -5.55, "r²SCAN with spin–orbit coupling": -6.46}, {"member": "Hg (R-3m)", "note": "Its lattice has imaginary harmonic phonons at 295 K in r²SCAN and PBEsol, of up to 0.85i meV. Whether the real crystal keeps this structure wasn't calculated. In r²SCAN and PBEsol the program warned that its phonons hadn't converged with their meshes. In r²SCAN its bands' parts of the mean Hall coefficient for equal paths nearly cancel, so unequal scattering could change even its sign.", "r²SCAN": -0.709, "PBEsol": -0.739, "LAK": -0.877, "HSE06": -0.663, "r²SCAN with spin–orbit coupling": -0.742}, {"member": "Tl (Fm-3m)", "note": "Its lattice has imaginary harmonic phonons at 295 K in r²SCAN and RPBE, of up to 1.3i meV. Whether the real crystal keeps this structure wasn't calculated. In r²SCAN and RPBE the program warned that its phonons hadn't converged with their meshes.", "r²SCAN": 0.086, "PBEsol": 0.098, "LAK": 0.036, "HSE06": 0.122, "r²SCAN with spin–orbit coupling": -0.2}, {"member": "Tl (Im-3m)", "note": "Its lattice has imaginary harmonic phonons at 295 K in r²SCAN, PBEsol and RPBE, of up to 1.4i meV. Whether the real crystal keeps this structure wasn't calculated. In r²SCAN, PBEsol and RPBE the program warned that its phonons hadn't converged with their meshes. In r²SCAN its bands' parts of the mean Hall coefficient for equal paths nearly cancel, so unequal scattering could change even its sign.", "r²SCAN": -0.606, "PBEsol": -0.649, "LAK": -0.539, "HSE06": -0.715, "r²SCAN with spin–orbit coupling": 0.151}, {"member": "Tl (P6_3/mmc)", "r²SCAN": -1.21, "PBEsol": -1.27, "LAK": -1.05, "HSE06": -1.38, "r²SCAN with spin–orbit coupling": -0.161}, {"member": "Pb (Fm-3m)", "note": "The mean Hall coefficient's sign depends on the scattering: r²SCAN's for equal paths is the opposite of that for the phonons' own scattering in r²SCAN, PBEsol and RPBE, and so may be wrong. In r²SCAN its bands' parts of the mean Hall coefficient for equal paths nearly cancel, so unequal scattering could change even its sign.", "r²SCAN": -0.155, "PBEsol": -0.176, "LAK": -0.167, "HSE06": -0.173, "r²SCAN with spin–orbit coupling": -0.175}, {"member": "Pb (P6_3/mmc)", "note": "For a field along at least one axis, the Hall coefficient's sign depends on the scattering. In r²SCAN its bands' parts of the mean Hall coefficient for equal paths nearly cancel, so unequal scattering could change even its sign.", "r²SCAN": -0.029, "PBEsol": -0.045, "LAK": 0.0, "HSE06": -0.072, "r²SCAN with spin–orbit coupling": -0.001}]}, {"quantity": "the mean weak-field Hall coefficient at 295 K, for the phonons' own scattering, in 1e-10 m³/C", "methods_and_checks": ["Plane-wave PAW DFT, on perfect crystals at zero pressure, some of which may really be disordered, or stable only at another pressure or temperature. The main method is r²SCAN. The linearised Boltzmann equation was solved at 295 K, at each functional's own 0 K lattice and without spin–orbit coupling, with harmonic phonons and their couplings from density-functional perturbation theory. It leaves out thermal expansion, anharmonicity, defects and all other scattering. The mean is a third of the Hall tensor's trace, and is negative for electrons. Our Hall coefficients missed their lab check, which was fixed beforehand for equal paths. In 16 nonmagnetic elements at room temperature, the main method's differed from the measured ones by a median 59%, and had the wrong sign in 5 of the 14 that aren't near zero. For equal times they differed by 41%, with one of those signs wrong and another value near zero, and with the phonons' own scattering by 24% (in 15), with none wrong. Most of the measurements were taken at second hand, and one doubtful one was left out."], "members": [{"member": "Li (Fm-3m)", "r²SCAN": -1.26, "PBEsol": -1.2, "RPBE": -1.26}, {"member": "Li (Im-3m)", "r²SCAN": -1.43, "PBEsol": -1.39, "RPBE": -1.41}, {"member": "Li (R-3m)", "r²SCAN": -1.28, "PBEsol": -1.22, "RPBE": -1.29}, {"member": "Na (Im-3m)", "r²SCAN": -2.34, "PBEsol": -2.27, "RPBE": -2.47}, {"member": "Na (P6_3/mmc)", "r²SCAN": -2.35, "PBEsol": -2.27, "RPBE": -2.47}, {"member": "Mg (I4/mmm)", "note": "In r²SCAN it relaxed from that space group into Fm-3m (225). Its lattice has imaginary harmonic phonons at 295 K in PBEsol and RPBE, of up to 7.9i meV. Whether the real crystal keeps this structure wasn't calculated. But those methods relax it to another shape, with a c axis over a fifth shorter, and the phonons are that one's. There's no value in PBEsol and RPBE.", "r²SCAN": -0.588}, {"member": "Mg (Im-3m)", "note": "Its lattice has imaginary harmonic phonons at 295 K in PBEsol and RPBE, of up to 4.3i meV. Whether the real crystal keeps this structure wasn't calculated. In PBEsol and RPBE the program warned that its phonons hadn't converged with their meshes. In r²SCAN the program warned that its phonons hadn't converged with their meshes. There's no value in PBEsol and RPBE.", "r²SCAN": -0.16}, {"member": "Mg (P6_3/mmc)", "r²SCAN": -0.371, "PBEsol": -0.782, "RPBE": -0.85}, {"member": "Al (Fm-3m)", "r²SCAN": -0.113, "PBEsol": -0.274, "RPBE": -0.323}, {"member": "P (R-3m)", "note": "Dispersion may matter to its structure, and was left out, so any weakly bound layers or chains may lie too far apart.", "r²SCAN": 36.6, "PBEsol": 8.48, "RPBE": 22.5}, {"member": "K (Cmcm)", "note": "In r²SCAN it relaxed from that space group into P6_3/mmc (194).", "r²SCAN": -4.8, "PBEsol": -4.45, "RPBE": -5.05}, {"member": "K (Fm-3m)", "r²SCAN": -4.8, "PBEsol": -4.44, "RPBE": -5.05}, {"member": "K (Im-3m)", "r²SCAN": -4.79, "PBEsol": -4.41, "RPBE": -5.01}, {"member": "Ca (Fm-3m)", "note": "In r²SCAN the search found a spin-polarised state 18 meV an atom lower, with next to no net moment on any atom. It wasn't taken, so the values are those of the state without spin. r²SCAN tends to overstate metals' magnetism, so the real crystal may have no such state.", "r²SCAN": -3.75, "PBEsol": -2.34, "RPBE": -3.05}, {"member": "Ca (Im-3m)", "note": "In r²SCAN the search found a spin-polarised state 12 meV an atom lower, with next to no net moment on any atom. It wasn't taken, so the values are those of the state without spin. r²SCAN tends to overstate metals' magnetism, so the real crystal may have no such state. Its lattice has imaginary harmonic phonons at 295 K in r²SCAN, PBEsol and RPBE, of up to 0.94i meV. Whether the real crystal keeps this structure wasn't calculated. There's no value in r²SCAN, PBEsol and RPBE."}, {"member": "Ca (P6_3/mmc)", "note": "In r²SCAN the search found a spin-polarised state 20 meV an atom lower, with next to no net moment on any atom. It wasn't taken, so the values are those of the state without spin. r²SCAN tends to overstate metals' magnetism, so the real crystal may have no such state. In RPBE the program puts the Hall tensor's numerical error at over 5%. With the phonons' scattering, the methods disagree on the mean Hall coefficient's sign.", "r²SCAN": -0.457, "PBEsol": 1.43, "RPBE": 0.095}, {"member": "Ti (P6/mmm)"}, {"member": "Ti (P6_3/mmc)", "note": "In HSE06 the program warned of a possible lower state, with a gap or unpaired spins, though true metals can get that warning too. None was searched for. Its lattice has imaginary harmonic phonons at 295 K in r²SCAN, of up to 1.9i meV. Whether the real crystal keeps this structure wasn't calculated. There's no value in r²SCAN.", "PBEsol": -0.04, "RPBE": -0.225}, {"member": "V (Im-3m)", "note": "In HSE06 the program warned of a possible lower state, with a gap or unpaired spins, though true metals can get that warning too. None was searched for. In r²SCAN, PBEsol and RPBE its mean free path is only a few atomic spacings, where the Boltzmann equation is unreliable.", "r²SCAN": 0.666, "PBEsol": 0.661, "RPBE": 0.751}, {"member": "Cu (Fm-3m)", "r²SCAN": -0.399, "PBEsol": -0.389, "RPBE": -0.477}, {"member": "Zn (P6_3/mmc)", "r²SCAN": 1.01, "PBEsol": 0.509, "RPBE": 0.409}, {"member": "Ga (Cmce)", "note": "In r²SCAN its ρλ differs 6.1-fold between directions, so a polycrystal's Hall coefficient can lie far from this mean. In r²SCAN and PBEsol the program puts the Hall tensor's numerical error at over 5%. In r²SCAN the resistivity hadn't converged with the scattering's mesh. In PBEsol the program warned that its phonons hadn't converged with their meshes.", "r²SCAN": -4.27, "PBEsol": 0.003, "RPBE": -4.4}, {"member": "Ga (Cmcm)", "note": "Its lattice has imaginary harmonic phonons at 295 K in PBEsol and RPBE, of up to 1.3i meV. Whether the real crystal keeps this structure wasn't calculated. In RPBE the program warned that its phonons hadn't converged with their meshes. There's no value in PBEsol and RPBE.", "r²SCAN": -0.112}, {"member": "Rb (Im-3m)", "r²SCAN": -5.9, "PBEsol": -5.25, "RPBE": -6.15}, {"member": "Sr (Im-3m)", "note": "In r²SCAN the search found a spin-polarised state 36 meV an atom lower, with next to no net moment on any atom. It wasn't taken, so the values are those of the state without spin. r²SCAN tends to overstate metals' magnetism, so the real crystal may have no such state.", "r²SCAN": 18.0, "PBEsol": 25.8, "RPBE": 28.6}, {"member": "Sr (P6_3/mmc)", "note": "In r²SCAN the search found a spin-polarised state 47 meV an atom lower, with next to no net moment on any atom. It wasn't taken, so the values are those of the state without spin. r²SCAN tends to overstate metals' magnetism, so the real crystal may have no such state. In PBEsol and RPBE the resistivity hadn't converged with the scattering's mesh.", "r²SCAN": 2.95, "PBEsol": 23.4, "RPBE": 6.36}, {"member": "Zr (P6_3/mmc)", "note": "In HSE06 the program warned of a possible lower state, with a gap or unpaired spins, though true metals can get that warning too. None was searched for.", "r²SCAN": -0.095, "PBEsol": -0.123, "RPBE": 0.018}, {"member": "Nb (Im-3m)", "note": "In r²SCAN and RPBE the program warned that its phonons hadn't converged with their meshes.", "r²SCAN": 0.823, "PBEsol": 0.776, "RPBE": 0.877}, {"member": "Mo (Im-3m)", "r²SCAN": 1.85, "PBEsol": 1.68, "RPBE": 1.93}, {"member": "Ru (P6_3/mmc)", "note": "In HSE06 the program warned of a possible lower state, with a gap or unpaired spins, though true metals can get that warning too. None was searched for.", "r²SCAN": 1.88, "PBEsol": 1.77, "RPBE": 1.92}, {"member": "Rh (Fm-3m)", "r²SCAN": 0.771, "PBEsol": 0.647, "RPBE": 0.75}, {"member": "Pd (Fm-3m)"}, {"member": "Ag (Fm-3m)", "r²SCAN": -0.853, "PBEsol": -0.749, "RPBE": -0.955}, {"member": "Ag (P6_3/mmc)", "r²SCAN": -0.921, "PBEsol": -0.815, "RPBE": -1.03}, {"member": "Cd (P6_3/mmc)", "note": "In r²SCAN and RPBE the program warned that its phonons hadn't converged with their meshes.", "r²SCAN": 0.722, "PBEsol": 0.991, "RPBE": 1.06}, {"member": "In (I4/mmm)", "note": "With the phonons' scattering, the methods disagree on the mean Hall coefficient's sign.", "r²SCAN": 0.204, "PBEsol": 0.083, "RPBE": -0.124}, {"member": "Sb (Pm-3m)", "note": "Dispersion may matter to its structure, and was left out, so any weakly bound layers or chains may lie too far apart. Its lattice has imaginary harmonic phonons at 295 K in r²SCAN, PBEsol and RPBE, of up to 17i meV. Whether the real crystal keeps this structure wasn't calculated. There's no value in r²SCAN, PBEsol and RPBE."}, {"member": "I (Immm)", "note": "Dispersion may matter to its structure, and was left out, so any weakly bound layers or chains may lie too far apart. Its lattice has imaginary harmonic phonons at 295 K in r²SCAN, PBEsol and RPBE, of up to 17i meV. Whether the real crystal keeps this structure wasn't calculated. In r²SCAN, PBEsol and RPBE the program warned that its phonons hadn't converged with their meshes. In r²SCAN its ρλ differs 360-fold between directions, so a polycrystal's Hall coefficient can lie far from this mean. In r²SCAN, PBEsol, LAK, HSE06 and r²SCAN with spin–orbit coupling it conducts so poorly in some direction that the Hall components with the current or the Hall voltage along it, and so their mean, may be numerically unsure. There's no value in r²SCAN, PBEsol and RPBE."}, {"member": "Cs (Fm-3m)", "r²SCAN": -7.61, "PBEsol": -5.19, "RPBE": -7.64}, {"member": "Cs (Im-3m)", "r²SCAN": -7.47, "PBEsol": -6.21, "RPBE": -7.8}, {"member": "Cs (P6_3/mmc)", "note": "In r²SCAN the search found a spin-polarised state 1 meV an atom lower, with next to no net moment on any atom. It wasn't taken, so the values are those of the state without spin. r²SCAN tends to overstate metals' magnetism, so the real crystal may have no such state.", "r²SCAN": -7.69, "PBEsol": -5.54, "RPBE": -7.8}, {"member": "Ba (Cmcm)", "note": "In r²SCAN the search found a spin-polarised state 86 meV an atom lower, with next to no net moment on any atom. It wasn't taken, so the values are those of the state without spin. r²SCAN tends to overstate metals' magnetism, so the real crystal may have no such state. In HSE06 the program warned of a possible lower state, with a gap or unpaired spins, though true metals can get that warning too. None was searched for. Its lattice has imaginary harmonic phonons at 295 K in r²SCAN, of up to 1.5i meV. Whether the real crystal keeps this structure wasn't calculated. In r²SCAN the program warned that its phonons hadn't converged with their meshes. In PBEsol the program warned that its phonons hadn't converged with their meshes. There's no value in r²SCAN and RPBE.", "PBEsol": 8.12}, {"member": "Ba (Fm-3m)", "note": "In r²SCAN the search found a spin-polarised state 35 meV an atom lower, with next to no net moment on any atom. It wasn't taken, so the values are those of the state without spin. r²SCAN tends to overstate metals' magnetism, so the real crystal may have no such state. In HSE06 the program found a gap on its coarse mesh, and warned that it may be false. Its lattice has imaginary harmonic phonons at 295 K in r²SCAN, of up to 0.56i meV. Whether the real crystal keeps this structure wasn't calculated. There's no value in r²SCAN.", "PBEsol": 13.6, "RPBE": 40.9}, {"member": "Ba (Im-3m)", "note": "In r²SCAN the search found a spin-polarised state 17 meV an atom lower, with next to no net moment on any atom. It wasn't taken, so the values are those of the state without spin. r²SCAN tends to overstate metals' magnetism, so the real crystal may have no such state.", "r²SCAN": 12.9, "PBEsol": 10.9, "RPBE": 17.9}, {"member": "La (Fm-3m)", "note": "In r²SCAN the search found a spin-polarised state 13 meV an atom lower, with next to no net moment on any atom. It wasn't taken, so the values are those of the state without spin. r²SCAN tends to overstate metals' magnetism, so the real crystal may have no such state. Its lattice has imaginary harmonic phonons at 295 K in r²SCAN, of up to 3.1i meV. Whether the real crystal keeps this structure wasn't calculated. In r²SCAN the program warned that its phonons hadn't converged with their meshes. In RPBE the program puts the Hall tensor's numerical error at over 5%. In PBEsol and RPBE its mean free path is only a few atomic spacings, where the Boltzmann equation is unreliable. In PBEsol the program warned that its phonons hadn't converged with their meshes. There's no value in r²SCAN.", "PBEsol": -0.863, "RPBE": 0.009}, {"member": "La (P6_3/mmc)", "note": "In r²SCAN the search found a spin-polarised state 22 meV an atom lower, with next to no net moment on any atom. It wasn't taken, so the values are those of the state without spin. r²SCAN tends to overstate metals' magnetism, so the real crystal may have no such state. In HSE06 the program warned of a possible lower state, with a gap or unpaired spins, though true metals can get that warning too. None was searched for. Its lattice has imaginary harmonic phonons at 295 K in r²SCAN and PBEsol, of up to 4i meV. Whether the real crystal keeps this structure wasn't calculated. In r²SCAN the program warned that its phonons hadn't converged with their meshes. In RPBE its mean free path is only a few atomic spacings, where the Boltzmann equation is unreliable. There's no value in r²SCAN and PBEsol.", "RPBE": -1.7}, {"member": "Hf (P6_3/mmc)", "note": "In HSE06 the program warned of a possible lower state, with a gap or unpaired spins, though true metals can get that warning too. None was searched for.", "r²SCAN": -1.43, "PBEsol": -0.719, "RPBE": -1.36}, {"member": "Ta (Im-3m)", "r²SCAN": 1.01, "PBEsol": 0.926, "RPBE": 1.03}, {"member": "W (Im-3m)", "r²SCAN": 1.26, "PBEsol": 1.52, "RPBE": 1.51}, {"member": "Re (P6_3/mmc)", "note": "In HSE06 the program warned of a possible lower state, with a gap or unpaired spins, though true metals can get that warning too. None was searched for. Its lattice has imaginary harmonic phonons at 295 K in r²SCAN, of up to 1.3i meV. Whether the real crystal keeps this structure wasn't calculated. There's no value in r²SCAN.", "PBEsol": 2.0, "RPBE": 2.2}, {"member": "Os (P6_3/mmc)", "note": "In HSE06 the program warned of a possible lower state, with a gap or unpaired spins, though true metals can get that warning too. None was searched for.", "r²SCAN": 1.13, "PBEsol": 1.11, "RPBE": 1.19}, {"member": "Ir (Fm-3m)", "r²SCAN": 0.447, "PBEsol": 0.405, "RPBE": 0.45}, {"member": "Pt (Fm-3m)"}, {"member": "Au (Fm-3m)", "r²SCAN": -0.805, "PBEsol": -0.72, "RPBE": -0.857}, {"member": "Hg (Im-3m)", "note": "Its lattice has imaginary harmonic phonons at 295 K in r²SCAN and PBEsol, of up to 1.6i meV. Whether the real crystal keeps this structure wasn't calculated. In r²SCAN and PBEsol the program warned that its phonons hadn't converged with their meshes. There's no value in r²SCAN, PBEsol and RPBE."}, {"member": "Hg (P6/mmm)", "note": "Its lattice has imaginary harmonic phonons at 295 K in r²SCAN and PBEsol, of up to 1.9i meV. Whether the real crystal keeps this structure wasn't calculated. In r²SCAN and PBEsol the program warned that its phonons hadn't converged with their meshes. There's no value in r²SCAN, PBEsol and RPBE."}, {"member": "Hg (R-3m)", "note": "Its lattice has imaginary harmonic phonons at 295 K in r²SCAN and PBEsol, of up to 0.85i meV. Whether the real crystal keeps this structure wasn't calculated. In r²SCAN and PBEsol the program warned that its phonons hadn't converged with their meshes. There's no value in r²SCAN, PBEsol and RPBE."}, {"member": "Tl (Fm-3m)", "note": "Its lattice has imaginary harmonic phonons at 295 K in r²SCAN and RPBE, of up to 1.3i meV. Whether the real crystal keeps this structure wasn't calculated. In r²SCAN and RPBE the program warned that its phonons hadn't converged with their meshes. In PBEsol the program puts the Hall tensor's numerical error at over 5%. In PBEsol the program warned that its phonons hadn't converged with their meshes. There's no value in r²SCAN and RPBE.", "PBEsol": 0.069}, {"member": "Tl (Im-3m)", "note": "Its lattice has imaginary harmonic phonons at 295 K in r²SCAN, PBEsol and RPBE, of up to 1.4i meV. Whether the real crystal keeps this structure wasn't calculated. In r²SCAN, PBEsol and RPBE the program warned that its phonons hadn't converged with their meshes. There's no value in r²SCAN, PBEsol and RPBE."}, {"member": "Tl (P6_3/mmc)", "note": "In r²SCAN and RPBE the program warned that its phonons hadn't converged with their meshes.", "r²SCAN": -1.0, "PBEsol": -1.08, "RPBE": -1.04}, {"member": "Pb (Fm-3m)", "note": "In r²SCAN the program warned that its phonons hadn't converged with their meshes.", "r²SCAN": 0.896, "PBEsol": 0.564, "RPBE": 0.728}, {"member": "Pb (P6_3/mmc)", "note": "In r²SCAN, PBEsol and RPBE the program warned that its phonons hadn't converged with their meshes.", "r²SCAN": 1.16, "PBEsol": 0.742, "RPBE": 0.952}]}, {"quantity": "the transverse magnetoresistance at 295 K, in 10 T and for a path of 10 nm, in %", "methods_and_checks": ["Plane-wave PAW DFT, on perfect crystals at zero pressure, some of which may really be disordered, or stable only at another pressure or temperature. The main method is r²SCAN. Every method takes the main one's 0 K lattice. The transport is semiclassical, and the scattering isn't calculated: all states are assumed to have equal paths. It's a mean over three axes at right angles, and has no lab check."], "members": [{"member": "Li (Fm-3m)", "r²SCAN": 0.023, "PBEsol": 0.031, "LAK": 0.036, "HSE06": 0.017}, {"member": "Li (Im-3m)", "r²SCAN": 0.002, "PBEsol": 0.002, "LAK": 0.002, "HSE06": 0.001}, {"member": "Li (R-3m)", "r²SCAN": 0.91, "PBEsol": 0.92, "LAK": 0.93, "HSE06": 0.9}, {"member": "Na (Im-3m)", "r²SCAN": 0.0, "PBEsol": 0.0, "LAK": 0.0, "HSE06": 0.0}, {"member": "Na (P6_3/mmc)", "r²SCAN": 0.0, "PBEsol": 0.0, "LAK": 0.0, "HSE06": 0.0}, {"member": "Mg (I4/mmm)", "note": "In r²SCAN it relaxed from that space group into Fm-3m (225). Its lattice has imaginary harmonic phonons at 295 K in PBEsol and RPBE, of up to 7.9i meV. Whether the real crystal keeps this structure wasn't calculated. But those methods relax it to another shape, with a c axis over a fifth shorter, and the phonons are that one's.", "r²SCAN": 0.91, "PBEsol": 0.99, "LAK": 0.91, "HSE06": 0.97}, {"member": "Mg (Im-3m)", "note": "Its lattice has imaginary harmonic phonons at 295 K in PBEsol and RPBE, of up to 4.3i meV. Whether the real crystal keeps this structure wasn't calculated. In PBEsol and RPBE the program warned that its phonons hadn't converged with their meshes.", "r²SCAN": 1.2, "PBEsol": 1.2, "LAK": 1.2, "HSE06": 1.2}, {"member": "Mg (P6_3/mmc)", "r²SCAN": 3.0, "PBEsol": 3.0, "LAK": 3.1, "HSE06": 3.0}, {"member": "Al (Fm-3m)", "r²SCAN": 0.89, "PBEsol": 0.88, "LAK": 0.87, "HSE06": 0.89}, {"member": "P (R-3m)", "note": "Dispersion may matter to its structure, and was left out, so any weakly bound layers or chains may lie too far apart.", "r²SCAN": 4.2, "PBEsol": 4.8, "LAK": 3.1, "HSE06": 4.6}, {"member": "K (Cmcm)", "note": "In r²SCAN it relaxed from that space group into P6_3/mmc (194).", "r²SCAN": 0.6, "PBEsol": 0.6, "LAK": 0.6, "HSE06": 0.6}, {"member": "K (Fm-3m)", "r²SCAN": 0.0, "PBEsol": 0.0, "LAK": 0.0, "HSE06": 0.0}, {"member": "K (Im-3m)", "r²SCAN": 0.0, "PBEsol": 0.0, "LAK": 0.0, "HSE06": 0.0}, {"member": "Ca (Fm-3m)", "note": "In r²SCAN the search found a spin-polarised state 18 meV an atom lower, with next to no net moment on any atom. It wasn't taken, so the values are those of the state without spin. r²SCAN tends to overstate metals' magnetism, so the real crystal may have no such state.", "r²SCAN": 1.7, "PBEsol": 2.2, "LAK": 1.5, "HSE06": 1.5}, {"member": "Ca (Im-3m)", "note": "In r²SCAN the search found a spin-polarised state 12 meV an atom lower, with next to no net moment on any atom. It wasn't taken, so the values are those of the state without spin. r²SCAN tends to overstate metals' magnetism, so the real crystal may have no such state. Its lattice has imaginary harmonic phonons at 295 K in r²SCAN, PBEsol and RPBE, of up to 0.94i meV. Whether the real crystal keeps this structure wasn't calculated.", "r²SCAN": 2.8, "PBEsol": 2.8, "LAK": 2.8, "HSE06": 2.8}, {"member": "Ca (P6_3/mmc)", "note": "In r²SCAN the search found a spin-polarised state 20 meV an atom lower, with next to no net moment on any atom. It wasn't taken, so the values are those of the state without spin. r²SCAN tends to overstate metals' magnetism, so the real crystal may have no such state.", "r²SCAN": 3.3, "PBEsol": 3.4, "LAK": 3.2, "HSE06": 3.3}, {"member": "Ti (P6/mmm)"}, {"member": "Ti (P6_3/mmc)", "note": "In HSE06 the program warned of a possible lower state, with a gap or unpaired spins, though true metals can get that warning too. None was searched for. Its lattice has imaginary harmonic phonons at 295 K in r²SCAN, of up to 1.9i meV. Whether the real crystal keeps this structure wasn't calculated.", "r²SCAN": 0.29, "PBEsol": 0.37, "LAK": 0.25, "HSE06": 0.23}, {"member": "V (Im-3m)", "note": "In HSE06 the program warned of a possible lower state, with a gap or unpaired spins, though true metals can get that warning too. None was searched for.", "r²SCAN": 0.15, "PBEsol": 0.15, "LAK": 0.14, "HSE06": 0.14}, {"member": "Co (Fm-3m)"}, {"member": "Co (P6_3/mmc)"}, {"member": "Ni (Fm-3m)"}, {"member": "Cu (Fm-3m)", "r²SCAN": 0.027, "PBEsol": 0.027, "LAK": 0.027, "HSE06": 0.028}, {"member": "Zn (P6_3/mmc)", "r²SCAN": 1.6, "PBEsol": 1.7, "LAK": 1.3, "HSE06": 1.5}, {"member": "Ga (Cmce)", "r²SCAN": 4.7, "PBEsol": 5.2, "LAK": 4.2, "HSE06": 4.5, "r²SCAN with spin–orbit coupling": 4.8}, {"member": "Ga (Cmcm)", "note": "Its lattice has imaginary harmonic phonons at 295 K in PBEsol and RPBE, of up to 1.3i meV. Whether the real crystal keeps this structure wasn't calculated. In RPBE the program warned that its phonons hadn't converged with their meshes.", "r²SCAN": 0.83, "PBEsol": 0.95, "LAK": 0.78, "HSE06": 0.85, "r²SCAN with spin–orbit coupling": 1.0}, {"member": "Ga (R-3m)", "note": "In HSE06 the program warned of a possible lower state, with a gap or unpaired spins, though true metals can get that warning too. None was searched for.", "r²SCAN": 10.0, "PBEsol": 12.0, "LAK": 9.2, "HSE06": 11.0, "r²SCAN with spin–orbit coupling": 10.0}, {"member": "Rb (Im-3m)", "r²SCAN": 0.0, "PBEsol": 0.001, "LAK": 0.0, "HSE06": 0.0, "r²SCAN with spin–orbit coupling": 0.0}, {"member": "Sr (Im-3m)", "note": "In r²SCAN the search found a spin-polarised state 36 meV an atom lower, with next to no net moment on any atom. It wasn't taken, so the values are those of the state without spin. r²SCAN tends to overstate metals' magnetism, so the real crystal may have no such state.", "r²SCAN": 4.2, "PBEsol": 4.0, "LAK": 4.0, "HSE06": 4.0, "r²SCAN with spin–orbit coupling": 3.9}, {"member": "Sr (P6_3/mmc)", "note": "In r²SCAN the search found a spin-polarised state 47 meV an atom lower, with next to no net moment on any atom. It wasn't taken, so the values are those of the state without spin. r²SCAN tends to overstate metals' magnetism, so the real crystal may have no such state.", "r²SCAN": 3.9, "PBEsol": 5.3, "LAK": 3.5, "HSE06": 3.8, "r²SCAN with spin–orbit coupling": 3.8}, {"member": "Zr (P6_3/mmc)", "note": "In HSE06 the program warned of a possible lower state, with a gap or unpaired spins, though true metals can get that warning too. None was searched for.", "r²SCAN": 0.68, "PBEsol": 1.0, "LAK": 0.44, "HSE06": 0.37, "r²SCAN with spin–orbit coupling": 1.1}, {"member": "Nb (Im-3m)", "r²SCAN": 0.18, "PBEsol": 0.19, "LAK": 0.17, "HSE06": 0.17, "r²SCAN with spin–orbit coupling": 0.17}, {"member": "Mo (Im-3m)", "r²SCAN": 0.68, "PBEsol": 0.67, "LAK": 0.69, "HSE06": 0.71, "r²SCAN with spin–orbit coupling": 0.49}, {"member": "Ru (P6_3/mmc)", "note": "In HSE06 the program warned of a possible lower state, with a gap or unpaired spins, though true metals can get that warning too. None was searched for.", "r²SCAN": 0.43, "PBEsol": 0.42, "LAK": 0.45, "HSE06": 0.44, "r²SCAN with spin–orbit coupling": 0.52}, {"member": "Rh (Fm-3m)", "r²SCAN": 0.71, "PBEsol": 0.61, "LAK": 0.93, "HSE06": 0.73, "r²SCAN with spin–orbit coupling": 0.52}, {"member": "Pd (Fm-3m)"}, {"member": "Ag (Fm-3m)", "r²SCAN": 0.042, "PBEsol": 0.04, "LAK": 0.042, "HSE06": 0.041, "r²SCAN with spin–orbit coupling": 0.042}, {"member": "Ag (P6_3/mmc)", "r²SCAN": 0.5, "PBEsol": 0.48, "LAK": 0.51, "HSE06": 0.51, "r²SCAN with spin–orbit coupling": 1.2}, {"member": "Cd (P6_3/mmc)", "r²SCAN": 1.8, "PBEsol": 1.8, "LAK": 1.8, "HSE06": 1.9, "r²SCAN with spin–orbit coupling": 1.8}, {"member": "In (I4/mmm)", "r²SCAN": 0.79, "PBEsol": 0.84, "LAK": 0.73, "HSE06": 0.8, "r²SCAN with spin–orbit coupling": 0.68}, {"member": "Sb (Pm-3m)", "note": "Dispersion may matter to its structure, and was left out, so any weakly bound layers or chains may lie too far apart. Its lattice has imaginary harmonic phonons at 295 K in r²SCAN, PBEsol and RPBE, of up to 17i meV. Whether the real crystal keeps this structure wasn't calculated.", "r²SCAN": 0.89, "PBEsol": 1.0, "LAK": 0.82, "HSE06": 0.93, "r²SCAN with spin–orbit coupling": 0.79}, {"member": "I (Immm)", "note": "Dispersion may matter to its structure, and was left out, so any weakly bound layers or chains may lie too far apart. Its lattice has imaginary harmonic phonons at 295 K in r²SCAN, PBEsol and RPBE, of up to 17i meV. Whether the real crystal keeps this structure wasn't calculated. In r²SCAN, PBEsol and RPBE the program warned that its phonons hadn't converged with their meshes.", "r²SCAN": 0.12, "PBEsol": 0.28, "LAK": 0.11, "HSE06": 0.1, "r²SCAN with spin–orbit coupling": 0.11}, {"member": "Cs (Fm-3m)", "r²SCAN": 0.022, "PBEsol": 0.11, "LAK": 0.025, "HSE06": 0.039, "r²SCAN with spin–orbit coupling": 0.02}, {"member": "Cs (Im-3m)", "r²SCAN": 0.01, "PBEsol": 0.041, "LAK": 0.012, "HSE06": 0.011, "r²SCAN with spin–orbit coupling": 0.01}, {"member": "Cs (P6_3/mmc)", "note": "In r²SCAN the search found a spin-polarised state 1 meV an atom lower, with next to no net moment on any atom. It wasn't taken, so the values are those of the state without spin. r²SCAN tends to overstate metals' magnetism, so the real crystal may have no such state.", "r²SCAN": 0.1, "PBEsol": 0.3, "LAK": 0.11, "HSE06": 0.19, "r²SCAN with spin–orbit coupling": 0.89}, {"member": "Ba (Cmcm)", "note": "In r²SCAN the search found a spin-polarised state 86 meV an atom lower, with next to no net moment on any atom. It wasn't taken, so the values are those of the state without spin. r²SCAN tends to overstate metals' magnetism, so the real crystal may have no such state. In HSE06 the program warned of a possible lower state, with a gap or unpaired spins, though true metals can get that warning too. None was searched for. Its lattice has imaginary harmonic phonons at 295 K in r²SCAN, of up to 1.5i meV. Whether the real crystal keeps this structure wasn't calculated. In r²SCAN the program warned that its phonons hadn't converged with their meshes.", "r²SCAN": 2.2, "PBEsol": 2.3, "LAK": 2.3, "HSE06": 2.7, "r²SCAN with spin–orbit coupling": 2.0}, {"member": "Ba (Fm-3m)", "note": "In r²SCAN the search found a spin-polarised state 35 meV an atom lower, with next to no net moment on any atom. It wasn't taken, so the values are those of the state without spin. r²SCAN tends to overstate metals' magnetism, so the real crystal may have no such state. In HSE06 the program found a gap on its coarse mesh, and warned that it may be false. Its lattice has imaginary harmonic phonons at 295 K in r²SCAN, of up to 0.56i meV. Whether the real crystal keeps this structure wasn't calculated.", "r²SCAN": 4.1, "PBEsol": 2.0, "LAK": 11.0, "HSE06": 16.0, "r²SCAN with spin–orbit coupling": 3.7}, {"member": "Ba (Im-3m)", "note": "In r²SCAN the search found a spin-polarised state 17 meV an atom lower, with next to no net moment on any atom. It wasn't taken, so the values are those of the state without spin. r²SCAN tends to overstate metals' magnetism, so the real crystal may have no such state.", "r²SCAN": 0.55, "PBEsol": 0.7, "LAK": 0.5, "HSE06": 0.46, "r²SCAN with spin–orbit coupling": 0.48}, {"member": "La (Fm-3m)", "note": "In r²SCAN the search found a spin-polarised state 13 meV an atom lower, with next to no net moment on any atom. It wasn't taken, so the values are those of the state without spin. r²SCAN tends to overstate metals' magnetism, so the real crystal may have no such state. Its lattice has imaginary harmonic phonons at 295 K in r²SCAN, of up to 3.1i meV. Whether the real crystal keeps this structure wasn't calculated. In r²SCAN the program warned that its phonons hadn't converged with their meshes.", "r²SCAN": 1.2, "PBEsol": 1.3, "LAK": 1.1, "HSE06": 1.1, "r²SCAN with spin–orbit coupling": 1.1}, {"member": "La (P6_3/mmc)", "note": "In r²SCAN the search found a spin-polarised state 22 meV an atom lower, with next to no net moment on any atom. It wasn't taken, so the values are those of the state without spin. r²SCAN tends to overstate metals' magnetism, so the real crystal may have no such state. In HSE06 the program warned of a possible lower state, with a gap or unpaired spins, though true metals can get that warning too. None was searched for. Its lattice has imaginary harmonic phonons at 295 K in r²SCAN and PBEsol, of up to 4i meV. Whether the real crystal keeps this structure wasn't calculated. In r²SCAN the program warned that its phonons hadn't converged with their meshes.", "r²SCAN": 4.2, "PBEsol": 4.5, "LAK": 3.9, "HSE06": 3.5, "r²SCAN with spin–orbit coupling": 4.1}, {"member": "Hf (P6_3/mmc)", "note": "In HSE06 the program warned of a possible lower state, with a gap or unpaired spins, though true metals can get that warning too. None was searched for.", "r²SCAN": 0.36, "PBEsol": 0.48, "LAK": 0.28, "HSE06": 0.28, "r²SCAN with spin–orbit coupling": 0.59}, {"member": "Ta (Im-3m)", "r²SCAN": 0.16, "PBEsol": 0.16, "LAK": 0.15, "HSE06": 0.15, "r²SCAN with spin–orbit coupling": 0.14}, {"member": "W (Im-3m)", "r²SCAN": 0.96, "PBEsol": 1.1, "LAK": 0.99, "HSE06": 0.98, "r²SCAN with spin–orbit coupling": 0.47}, {"member": "Re (P6_3/mmc)", "note": "In HSE06 the program warned of a possible lower state, with a gap or unpaired spins, though true metals can get that warning too. None was searched for. Its lattice has imaginary harmonic phonons at 295 K in r²SCAN, of up to 1.3i meV. Whether the real crystal keeps this structure wasn't calculated.", "r²SCAN": 1.1, "PBEsol": 1.1, "LAK": 1.2, "HSE06": 1.2, "r²SCAN with spin–orbit coupling": 1.2}, {"member": "Os (P6_3/mmc)", "note": "In HSE06 the program warned of a possible lower state, with a gap or unpaired spins, though true metals can get that warning too. None was searched for.", "r²SCAN": 0.3, "PBEsol": 0.3, "LAK": 0.29, "HSE06": 0.29, "r²SCAN with spin–orbit coupling": 0.23}, {"member": "Ir (Fm-3m)", "r²SCAN": 0.43, "PBEsol": 0.44, "LAK": 0.39, "HSE06": 0.37, "r²SCAN with spin–orbit coupling": 0.31}, {"member": "Pt (Fm-3m)"}, {"member": "Au (Fm-3m)", "r²SCAN": 0.042, "PBEsol": 0.042, "LAK": 0.042, "HSE06": 0.041, "r²SCAN with spin–orbit coupling": 0.043}, {"member": "Hg (Im-3m)", "note": "Its lattice has imaginary harmonic phonons at 295 K in r²SCAN and PBEsol, of up to 1.6i meV. Whether the real crystal keeps this structure wasn't calculated. In r²SCAN and PBEsol the program warned that its phonons hadn't converged with their meshes.", "r²SCAN": 0.89, "PBEsol": 0.88, "LAK": 0.92, "HSE06": 0.87, "r²SCAN with spin–orbit coupling": 0.89}, {"member": "Hg (P6/mmm)", "note": "Its lattice has imaginary harmonic phonons at 295 K in r²SCAN and PBEsol, of up to 1.9i meV. Whether the real crystal keeps this structure wasn't calculated. In r²SCAN and PBEsol the program warned that its phonons hadn't converged with their meshes.", "r²SCAN": 1.0, "PBEsol": 1.1, "LAK": 1.1, "HSE06": 1.2, "r²SCAN with spin–orbit coupling": 1.1}, {"member": "Hg (R-3m)", "note": "Its lattice has imaginary harmonic phonons at 295 K in r²SCAN and PBEsol, of up to 0.85i meV. Whether the real crystal keeps this structure wasn't calculated. In r²SCAN and PBEsol the program warned that its phonons hadn't converged with their meshes.", "r²SCAN": 0.42, "PBEsol": 0.4, "LAK": 0.48, "HSE06": 0.39, "r²SCAN with spin–orbit coupling": 0.42}, {"member": "Tl (Fm-3m)", "note": "Its lattice has imaginary harmonic phonons at 295 K in r²SCAN and RPBE, of up to 1.3i meV. Whether the real crystal keeps this structure wasn't calculated. In r²SCAN and RPBE the program warned that its phonons hadn't converged with their meshes.", "r²SCAN": 0.56, "PBEsol": 0.61, "LAK": 0.5, "HSE06": 0.67, "r²SCAN with spin–orbit coupling": 0.69}, {"member": "Tl (Im-3m)", "note": "Its lattice has imaginary harmonic phonons at 295 K in r²SCAN, PBEsol and RPBE, of up to 1.4i meV. Whether the real crystal keeps this structure wasn't calculated. In r²SCAN, PBEsol and RPBE the program warned that its phonons hadn't converged with their meshes.", "r²SCAN": 0.83, "PBEsol": 0.81, "LAK": 0.84, "HSE06": 0.79, "r²SCAN with spin–orbit coupling": 0.26}, {"member": "Tl (P6_3/mmc)", "r²SCAN": 1.4, "PBEsol": 1.4, "LAK": 1.5, "HSE06": 1.4, "r²SCAN with spin–orbit coupling": 0.62}, {"member": "Pb (Fm-3m)", "r²SCAN": 0.28, "PBEsol": 0.28, "LAK": 0.28, "HSE06": 0.29, "r²SCAN with spin–orbit coupling": 0.25}, {"member": "Pb (P6_3/mmc)", "r²SCAN": 1.5, "PBEsol": 1.4, "LAK": 1.4, "HSE06": 1.5, "r²SCAN with spin–orbit coupling": 1.3}]}]}